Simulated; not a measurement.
{"formula": "TaSeS", "space_group": "P3m1", "property": "one free layer's structure and bands, and the energy to peel it off the crystal", "method": {"name": "r²SCAN+rVV10", "program": "dft", "known_error": "In our tests its exfoliation energies lay within the wide scatter of measurements for three crystals and 35% under the one measurement for a fourth, and of gapless layers only graphene has been compared, whose work function it put 0.3 eV too low."}, "notes": ["The layer is polar, so its work functions are for its lower face and then its upper one, by the heights in its structure.", "The layer's values leave out spin–orbit coupling.", "The shortest contact between the crystal's layers is Se–S.", "The layer was relaxed with about 14 Å of vacuum between its images, keeping its symmetry, and wasn't tested for distortions or unstable vibrations. Its cell is converged to about 0.3% by its stress, with any steps made between relaxations in fixed cells.", "The space group and the ground state are the bulk crystal's, as are the sizes of the errors in the later notes, though their warnings about the method hold for the layer too."], "structure": {"free_layer": {"layer_group_in_its_standard_setting": "p3m1", "cell": {"a": 3.425, "b": 3.425, "gamma": 120.0}, "columns": ["element", "x", "y", "height_Å"], "atoms": [["Ta", 0.0, 0.0, -0.101], ["Se", 0.6667, 0.3333, 1.575], ["S", 0.3333, 0.6667, -1.575]], "relaxed_in": "r²SCAN+rVV10"}, "bulk_crystal": {"cell": {"a": 3.425, "c": 6.127}, "sites": [["Ta", "1a", 0, 0, 0], ["Se", "1b", "1/3", "2/3", 0.2732], ["S", "1c", "2/3", "1/3", 0.7586]], "relaxed_in": "r²SCAN+rVV10", "starting_structure": "a calculated one from the Materials Project"}}, "values": {"exfoliation_energy_meV_per_Å2": 23.8, "exfoliation_energy_meV_per_atom": 81, "layer_band_gap_eV": 0.0, "layer_states_at_fermi_level_per_eV_per_atom": 0.51, "layer_work_function_eV": [5.12, 4.76], "layer_step_in_vacuum_level_eV": 0.35, "layer_magnetic_order": "none", "layer_thickness_between_outermost_nuclei_Å": 3.15, "layer_strain_when_freed_percent": 0.0, "layer_spacing_in_the_crystal_Å": 6.13, "shortest_contact_between_layers_Å": 3.57}, "ground_state": {"method": "r²SCAN+rVV10", "program": "dft", "energy_above_hull_meV_per_atom": 33, "magnetic_order": "none"}, "notes_on_the_results": {"notes": ["The remaining notes are on the crystal's structure and ground state.", "Another structure of this formula, one from our own calculations in space group Pmma, lies 31 meV per atom below the crystal."]}, "run_times": {"this_property": ["r²SCAN+rVV10 single point, 8 runs (3 atoms): from 6 s (256 k-points, cell with vacuum) to 78 s (2,816 k-points) on 4 vCPUs, summing to 3.0 min.", "r²SCAN+rVV10 relaxation in a fixed cell, 2 runs (3 atoms, 256 k-points, cell with vacuum, 4 steps): 8 to 9 s each on 4 vCPUs (Intel Xeon 6975P-C).", "r²SCAN+rVV10 single point (3 atoms, 256 k-points, cell with vacuum): 6 s on 4 vCPUs (AMD EPYC).", "r²SCAN+rVV10 single point with band energies (3 atoms, 256 k-points, bands at 168 k-points, cell with vacuum): 19 s on 4 vCPUs (Intel Xeon).", "Together these used 15 vCPU-minutes."]}}